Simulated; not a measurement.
{"series": "Nb through openings in monolayer 1H-NbS₂", "what_changes": "the opening", "about": "These values are gathered from the members' own records, and the series may have further members that aren't given here. A pair of members is compared in the methods that have both. The methods disagree on it if two put it in opposite orders, each by more than any stated margin, and it's otherwise too close to tell if one is within that margin. Signs are counted likewise. A percentage is null where the mean size is within the margin. Agreement between methods doesn't show that they're right.", "quantities": [{"quantity": "the barrier for one neutral atom to pass through, from where it lands on the upper face (0 where it falls into the opening; a low one can hide a deep trap, as it leaves out the energy to get away), in eV", "methods_and_checks": ["Plane-wave PAW DFT in our DFT code, on a neutral, free-standing sheet. r²SCAN+rVV10 (in TaS₂ and NbS₂, rev-vdW-DF2) relaxed the minima and paths, which the learned potential PET-MAD-S 1.6 proposed, and the other functionals are single points at its structures. The barriers are unchecked, as we found no measured one for a metal's passage through a known opening. Against related measurements, mostly on supported sheets or bulk crystals, r²SCAN+rVV10 missed two of our marks. Taking a top under the free atom's energy plus 0.3 eV as passable, it gave 4 of 5 reported outcomes (3 of them inferred with DFT's help), but not the only one that was blocked, Au at bilayer silica. For K on graphene it gave a binding 46% (0.46 eV) stronger, and a height just over 7% lower, than those on graphite, against marks of 25% and 7%. It met our marks on 6 bond lengths in graphene's holes (1.2% off on average; 4 are EXAFS fits of N-doped carbon powders) and on adatoms' sites and magnetism (5 of 6 right, but not Co's site). The search can miss a lower path or minimum. A second one, with other random starts and twice the effort, moved 5 of 58 random cases' barriers by over 0.1 eV: one down by 0.4 eV (53%), and four up by 8 to 14%. Another learned potential led DFT to a barrier over 0.1 eV lower in 2 of 27 (by 4 to 5%), and to such a deeper minimum in 1 of 28 (by 7% of its binding). Cells about twice as large moved 10 barriers by 0.05 eV on average (1.5% of their mean, but 45% of the smallest), and their binding energies by up to 7%, though the cases that depend most on the k-mesh weren't among them. In 4 cases VASP, on the same structures, differed by up to 0.02 eV in the barrier (at most 8%) and up to 0.13 eV in the binding energy (29% of that one)."], "members": [{"member": "no defect", "rev-vdW-DF2": 2.62, "r²SCAN+rVV10": 2.89, "RPBE": 2.65}, {"member": "one S vacancy in the upper face", "note": "A trap lies on the path, out of which the atom has to climb about 1.7 eV in rev-vdW-DF2, more than the barrier from above.", "rev-vdW-DF2": 1.44, "r²SCAN+rVV10": 1.54, "RPBE": 1.25}, {"member": "two S vacancies, one in each face and as close as they can be", "note": "A trap lies on the path, out of which the atom has to climb about 1.9 eV in rev-vdW-DF2, more than the barrier from above.", "rev-vdW-DF2": 1.51, "r²SCAN+rVV10": 1.68, "RPBE": 1.47}], "agreement": {"margin": 0.1, "all methods": {"on_each_member's_sign": {"agree": 3, "disagree": 0}, "on_each_pair's_order": {"agree": 2, "disagree": 0, "too_close_to_tell": 1}}, "r²SCAN+rVV10 against rev-vdW-DF2": {"on_each_member's_sign": {"agree": 3, "disagree": 0}, "on_each_pair's_order": {"agree": 2, "disagree": 0, "too_close_to_tell": 1}, "mean_difference": 0.18, "mean_absolute_difference_as_percent_of_the_mean_size": 9.7, "mean_absolute_difference_in_changes_between_members_as_percent_of_their_mean_size": 14.4}, "RPBE against rev-vdW-DF2": {"on_each_member's_sign": {"agree": 3, "disagree": 0}, "on_each_pair's_order": {"agree": 2, "disagree": 0, "too_close_to_tell": 1}, "mean_difference": -0.0667, "mean_absolute_difference_as_percent_of_the_mean_size": 4.7, "mean_absolute_difference_in_changes_between_members_as_percent_of_their_mean_size": 18.6}}}, {"quantity": "the atom's binding energy in the deepest minimum that was found at the opening with the sheet's atoms in their places, from the free atom (positive where it binds), in eV", "methods_and_checks": ["Plane-wave PAW DFT in our DFT code, on a neutral, free-standing sheet. r²SCAN+rVV10 (in TaS₂ and NbS₂, rev-vdW-DF2) relaxed the minima and paths, which the learned potential PET-MAD-S 1.6 proposed, and the other functionals are single points at its structures. The barriers are unchecked, as we found no measured one for a metal's passage through a known opening. Against related measurements, mostly on supported sheets or bulk crystals, r²SCAN+rVV10 missed two of our marks. Taking a top under the free atom's energy plus 0.3 eV as passable, it gave 4 of 5 reported outcomes (3 of them inferred with DFT's help), but not the only one that was blocked, Au at bilayer silica. For K on graphene it gave a binding 46% (0.46 eV) stronger, and a height just over 7% lower, than those on graphite, against marks of 25% and 7%. It met our marks on 6 bond lengths in graphene's holes (1.2% off on average; 4 are EXAFS fits of N-doped carbon powders) and on adatoms' sites and magnetism (5 of 6 right, but not Co's site). The search can miss a lower path or minimum. A second one, with other random starts and twice the effort, moved 5 of 58 random cases' barriers by over 0.1 eV: one down by 0.4 eV (53%), and four up by 8 to 14%. Another learned potential led DFT to a barrier over 0.1 eV lower in 2 of 27 (by 4 to 5%), and to such a deeper minimum in 1 of 28 (by 7% of its binding). Cells about twice as large moved 10 barriers by 0.05 eV on average (1.5% of their mean, but 45% of the smallest), and their binding energies by up to 7%, though the cases that depend most on the k-mesh weren't among them. In 4 cases VASP, on the same structures, differed by up to 0.02 eV in the barrier (at most 8%) and up to 0.13 eV in the binding energy (29% of that one)."], "members": [{"member": "no defect", "rev-vdW-DF2": 7.43, "r²SCAN+rVV10": 6.37, "RPBE": 6.36}, {"member": "one S vacancy in the upper face", "rev-vdW-DF2": 6.83, "r²SCAN+rVV10": 6.25, "RPBE": 5.89}, {"member": "two S vacancies, one in each face and as close as they can be", "note": "In rev-vdW-DF2 a minimum with an atom of the sheet out of its place lies 0.36 eV deeper.", "rev-vdW-DF2": 7.02, "r²SCAN+rVV10": 6.47, "RPBE": 6.01}], "agreement": {"margin": 0.1, "all methods": {"on_each_member's_sign": {"agree": 3, "disagree": 0}, "on_each_pair's_order": {"agree": 2, "disagree": 0, "too_close_to_tell": 1}}, "r²SCAN+rVV10 against rev-vdW-DF2": {"on_each_member's_sign": {"agree": 3, "disagree": 0}, "on_each_pair's_order": {"agree": 2, "disagree": 0, "too_close_to_tell": 1}, "mean_difference": -0.73, "mean_absolute_difference_as_percent_of_the_mean_size": 10.3, "mean_absolute_difference_in_changes_between_members_as_percent_of_their_mean_size": 85.0}, "RPBE against rev-vdW-DF2": {"on_each_member's_sign": {"agree": 3, "disagree": 0}, "on_each_pair's_order": {"agree": 3, "disagree": 0}, "mean_difference": -1.01, "mean_absolute_difference_as_percent_of_the_mean_size": 14.2, "mean_absolute_difference_in_changes_between_members_as_percent_of_their_mean_size": 21.7}}}]}